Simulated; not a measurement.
{"material": "ZrRh3", "structure_type": "space group Pm-3m", "space_group": "Pm-3m (221)", "method": "Plane-wave PAW DFT, on a perfect, fully ordered crystal. r²SCAN, PBEsol and RPBE each relaxed it at 0 K within its space group, and searched its primitive cell for a lower electronic or magnetic state. Each keeps its own lattice. The main method is r²SCAN, whose lattice and moments any further method takes, with no such search. Spin–orbit coupling is left out unless it's named. The linearised Boltzmann equation was solved with harmonic phonons and their couplings from density-functional perturbation theory. It leaves out thermal expansion, anharmonicity, defects, and scattering by other electrons or by spins. A mean resistivity is that of the mean conductivity. A mean free path is the Fermi surface's ρλ over the resistivity, unless it's weighted by the current.", "lab_check": "This method missed its lab check. At room temperature the main method differed from the measured phonon-limited resistivities of 10 compounds by a factor of 1.6 on average (7 too low). Studies of one compound can differ by 70%. It differed from 16 less certain values, most of which include defects' resistance, by a factor of 1.9 on average (15 too low).", "conventional_cell_by_method": {"r²SCAN": {"a_A": 3.93}, "PBEsol": {"a_A": 3.9048}, "RPBE": {"a_A": 3.9808}}, "primitive_cell_in_r²SCAN": {"vectors_A": [[3.93, 0.0, 0.0], [0.0, 3.93, 0.0], [0.0, 0.0, 3.93]], "fractional_sites": [["Zr", 0.0, 0.0, 0.0], ["Rh", 0.0, 0.5, 0.5], ["Rh", 0.5, 0.0, 0.5], ["Rh", 0.5, 0.5, 0.0]]}, "by_method": {"r²SCAN": {"resistivity_uohm_cm": {"295 K": 11.7, "373 K": 15.0, "673 K": 27.0}, "at_295_K": {"mean_free_path_nm": 6.26, "current_weighted_mean_free_path_nm": 7.41}, "on_the_0_K_Fermi_surface": {"electron_phonon_coupling": 0.435, "transport_coupling": 0.432, "log_mean_phonon_meV": 18.5, "squared_plasma_energy_eV2": 37.9}}, "PBEsol": {"resistivity_uohm_cm": {"295 K": 11.3, "373 K": 14.5, "673 K": 26.0}, "at_295_K": {"mean_free_path_nm": 6.26, "current_weighted_mean_free_path_nm": 7.58}, "on_the_0_K_Fermi_surface": {"electron_phonon_coupling": 0.39, "transport_coupling": 0.393, "log_mean_phonon_meV": 19.1, "squared_plasma_energy_eV2": 37.5}}, "RPBE": {"resistivity_uohm_cm": {"295 K": 13.6, "373 K": 17.3, "673 K": 31.0}, "at_295_K": {"mean_free_path_nm": 5.45, "current_weighted_mean_free_path_nm": 6.55}, "on_the_0_K_Fermi_surface": {"electron_phonon_coupling": 0.413, "transport_coupling": 0.41, "log_mean_phonon_meV": 17.4, "squared_plasma_energy_eV2": 33.8}}, "r²SCAN with spin–orbit coupling": {"resistivity_uohm_cm": {"295 K": 12.0, "373 K": 15.3, "673 K": 27.6}, "at_295_K": {"mean_free_path_nm": 6.2, "current_weighted_mean_free_path_nm": 7.34}, "on_the_0_K_Fermi_surface": {"electron_phonon_coupling": 0.414, "transport_coupling": 0.411, "log_mean_phonon_meV": 18.5, "squared_plasma_energy_eV2": 37.0}}}, "mean_resistivity_at_295_K": {"range_across_methods_as_percent_of_their_mean": 19.0, "over_copper's_in_the_same_functional": {"r²SCAN": 7.08, "PBEsol": 6.97, "RPBE": 7.28, "r²SCAN with spin–orbit coupling": 7.23}}, "convergence_in_r²SCAN_at_295_K": {"meshes": {"electrons": [16, 16, 16], "phonons": [4, 4, 4], "scattering": [16, 16, 16]}, "compared_with": "only a scattering mesh of half the divisions", "largest_change_of_the_resistivity_along_an_axis_percent": 0.2}, "run_times": ["r²SCAN relaxation of the crystal, with a search for lower electronic states, in the DFT code (4 atoms): 21 s on 32 vCPUs (AMD EPYC).", "PBEsol relaxation of the crystal, with a search for lower electronic states, in the DFT code (4 atoms): 33 s on 32 vCPUs (Intel Xeon).", "RPBE relaxation of the crystal, with a search for lower electronic states, in the DFT code (4 atoms): 39 s on 32 vCPUs (Intel Xeon).", "r²SCAN phonons and phonon-limited resistivity, in the DFT code, 2 runs (4 atoms): 267 to 903 s each on 32 vCPUs (AMD EPYC, Intel Xeon).", "PBEsol phonons and phonon-limited resistivity, in the DFT code, 2 runs (4 atoms): 429 to 449 s each on 32 vCPUs (Intel Xeon).", "RPBE phonons and phonon-limited resistivity, in the DFT code, 2 runs (4 atoms): 296 to 362 s each on 32 vCPUs (AMD EPYC 9755, Intel Xeon).", "r²SCAN with spin–orbit coupling phonons and phonon-limited resistivity, in the DFT code, 2 runs (4 atoms): 954 to 3,231 s each on 32 vCPUs (AMD EPYC, AMD EPYC 9755)."]}